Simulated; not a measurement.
{"formula": "FrIrTeO6", "space_group": "Imma", "property": "orbital make-up of the electronic states", "method": {"name": "r²SCAN, with Löwdin's projections of the states", "program": "our DFT code", "known_error": "In our tests on 61 crystals, our DFT code and VASP agreed within 0.05 eV on a centre and 1 point on a share nine times in ten, but another choice of orbitals often changes a share by 10 to 60% of itself, and typically moves a centre by 0.1 eV, or by 0.3 for an early metal's d and 0.7 for a metal's p."}, "notes": ["Our DFT code projects the states on free atoms' orbitals, made orthogonal by Löwdin's method, and our own script averages over energy, so counts and shares are approximate.", "A shell's centre is the mean energy of the middle 80% of its filled states, over all its element's atoms, and its marks are the means around their 10% and 90% points. Its count includes its share of the bonds, so a formally empty shell has one too.", "What a shell has below the lowest energy that is counted, as in the 2s bands of N, O and F, is left out, so its count can be short.", "Energies are from the valence-band top, and states are counted down to −12 eV, or −17 for Te 5s. A shell may have gaps between its marks, so its centre is a mean and needn't be a level. Weight in a distant band can pull a mark far out, and the centre too.", "The shares of the highest filled and the lowest empty state are means over any states that are degenerate with them. Those within 0.3 eV can differ, since a flatter band nearby can outweigh that state.", "The rest of the states lies in shells that aren't named, such as most elements' outer s, or in no orbital, as between the atoms. Most metals' empty p shells aren't projected on, so their neighbours' counts and shares take in part of that weight.", "These states are calculated without spin–orbit coupling, which would split Ir 5d and Te 5p, and could mix or swap the make-up of the band edges.", "The remaining notes are on the crystal's structure and ground state.", "Nearly all the compounds of Fr from which the hull is built are copies of like elements' compounds, so a missing competing phase is likelier than usual.", "The ground state's band edges weren't searched for again with spin–orbit coupling, so its gap with that may be too wide. The ground state's two gaps alone don't show whether spin–orbit coupling has inverted the bands.", "The magnetic orders were compared without spin–orbit coupling, which is strong on Ir, and can change which is lowest.", "r²SCAN can choose the wrong magnetic order, or give one to a crystal that really has none."], "caution": "The crystal's structure or ground state is in some doubt; see the notes after the results.", "values": {"filled_shells": {"Ir 5d": {"electrons_per_atom": 6.3, "centre_eV": -4.33, "lower_mark_eV": -7.8, "upper_mark_eV": -0.4}, "Te 5s": {"electrons_per_atom": 0.7, "centre_eV": -10.77, "lower_mark_eV": -12.0, "upper_mark_eV": -4.7}, "Te 5p": {"electrons_per_atom": 1.3, "centre_eV": -6.8, "lower_mark_eV": -8.7, "upper_mark_eV": -3.3}, "O 2p": {"electrons_per_atom": 4.9, "centre_eV": -3.74, "lower_mark_eV": -7.4, "upper_mark_eV": -1.4}}, "shares_within_0.3_eV_of_the_valence_band_top_percent": {"Ir 5d": 47, "O 2p": 47, "Te 5s": 1, "Te 5p": 1, "the rest": 4}, "shares_within_0.3_eV_of_the_conduction_band_bottom_percent": {"Ir 5d": 53, "O 2p": 41, "Te 5p": 1, "Te 5s": 1, "the rest": 4}, "shares_of_the_highest_filled_state_percent": {"O 2p": 49, "Ir 5d": 46, "Te 5s": 1, "Te 5p": 1, "the rest": 4}, "shares_of_the_lowest_empty_state_percent": {"Ir 5d": 58, "O 2p": 33, "Te 5p": 1, "Te 5s": 1, "the rest": 7}}, "structure": {"cell": {"a": 7.15, "b": 7.293, "c": 10.173}, "sites": [["Fr", "4e", 0, 0.25, 0.6234], ["Ir", "4c", 0.25, 0.25, 0.25], ["Te", "4a", 0, 0, 0], ["O", "4e", 0, 0.25, 0.3149], ["O", "4e", 0, 0.25, 0.9315], ["O", "16j", 0.1964, 0.0505, 0.1244]], "relaxed_in": "r²SCAN", "starting_structure": "a guess, made by putting other elements into another crystal's structure, with its cell estimated from like compounds, by learned potentials and a fit to DFT's volumes"}, "ground_state": {"method": "r²SCAN", "program": "our DFT code", "energy_above_hull_meV_per_atom": 0, "magnetic_order": "antiferromagnetic"}, "notes_on_the_results": {"notes": ["The remaining notes are on the crystal's structure and ground state.", "Without a U, the gap in r²SCAN of a compound with moments on an open d shell can be several times too narrow.", "By the formula's charges, its Ir has four 5d electrons, and in an octahedron spin–orbit coupling usually leaves such an ion with no moment (J = 0). So the real crystal may well have no moments on Ir, and no order of them. In our tests K₂OsBr₆ and Ba₂YIrO₆ kept their moments even with the coupling, though both are really non-magnetic (Warzanowski et al., doi:10.1103/PhysRevB.108.125120, 2023; and Hammerath et al., arXiv:1707.06027, 2017)."]}, "run_times": {"this_property": ["Our DFT code, r²SCAN single point with density of states (36 atoms, 75 k-points, 500-point k-mesh for the density of states, spin-polarised): 5.1 min on 16 vCPUs (Intel Xeon)."]}}